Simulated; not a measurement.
{"series": "Responses to fields and strains: HfO2 with n Sr on cation sites and 2n Ta on cation sites, in a cell of 32 formula units, stress-free", "what_changes": "the number n", "about": "These values are gathered from the members' own records, and the series may have further members that aren't given here. A pair of members is compared in the methods that have both. The methods disagree on it if two put it in opposite orders, each by more than any stated margin, and it's otherwise too close to tell if one is within that margin. Signs are counted likewise. A percentage is null where the mean size is within the margin. Agreement between methods doesn't show that they're right.", "quantities": [{"quantity": "the polar phase's mean static permittivity", "methods_and_checks": ["DFT, for one domain at 0 K, from structures that the learned potential PET-MAD proposed. Each functional has its own relaxations. Against measurements, the static permittivity of stress-free cells in r²SCAN+rVV10 had errors of −31 to +145% (8 values) in HfO2 and its alloys and −11 to +27% (6 values) in ZrO2 and its alloys."], "members": [{"member": "n = 0 (Hf32O64)", "r²SCAN+rVV10": 20.9, "r²SCAN": 21.6, "PBEsol": 22.3, "LDA": 21.1, "HSE06": 20.8}, {"member": "n = 1 (Hf29Ta2SrO64)", "r²SCAN+rVV10": 21.8, "r²SCAN": 22.6, "PBEsol": 23.2, "LDA": 21.8, "HSE06": 21.8}, {"member": "n = 2 (Hf26Ta4Sr2O64)", "r²SCAN+rVV10": 23.9, "r²SCAN": 25.2, "PBEsol": 25.3, "LDA": 23.6, "HSE06": 24.4}], "agreement": {"margin": 0.2, "all methods": {"on_each_member's_sign": {"agree": 3, "disagree": 0}, "on_each_pair's_order": {"agree": 3, "disagree": 0}}, "r²SCAN against r²SCAN+rVV10": {"on_each_member's_sign": {"agree": 3, "disagree": 0}, "on_each_pair's_order": {"agree": 3, "disagree": 0}, "mean_difference": 0.933, "mean_absolute_difference_as_percent_of_the_mean_size": 4.2, "mean_absolute_difference_in_changes_between_members_as_percent_of_their_mean_size": 20.0}, "PBEsol against r²SCAN+rVV10": {"on_each_member's_sign": {"agree": 3, "disagree": 0}, "on_each_pair's_order": {"agree": 3, "disagree": 0}, "mean_difference": 1.4, "mean_absolute_difference_as_percent_of_the_mean_size": 6.3, "mean_absolute_difference_in_changes_between_members_as_percent_of_their_mean_size": 0.0}, "LDA against r²SCAN+rVV10": {"on_each_member's_sign": {"agree": 3, "disagree": 0}, "on_each_pair's_order": {"agree": 3, "disagree": 0}, "mean_difference": -0.0333, "mean_absolute_difference_as_percent_of_the_mean_size": 0.8, "mean_absolute_difference_in_changes_between_members_as_percent_of_their_mean_size": 16.7}, "HSE06 against r²SCAN+rVV10": {"on_each_member's_sign": {"agree": 3, "disagree": 0}, "on_each_pair's_order": {"agree": 3, "disagree": 0}, "mean_difference": 0.133, "mean_absolute_difference_as_percent_of_the_mean_size": 0.9, "mean_absolute_difference_in_changes_between_members_as_percent_of_their_mean_size": 20.0}}}, {"quantity": "the polar phase's e33, in C/m²", "methods_and_checks": ["DFT, for one domain at 0 K, from structures that the learned potential PET-MAD proposed. Each functional has its own relaxations. Signs are for an axis along the polarisation, as counted from the fluorite structure. This quantity wasn't checked against measurements in HfO2 or ZrO2."], "members": [{"member": "n = 0 (Hf32O64)", "r²SCAN+rVV10": -1.4, "r²SCAN": -1.27, "PBEsol": -1.34, "LDA": -1.47, "HSE06": -1.3}, {"member": "n = 1 (Hf29Ta2SrO64)", "r²SCAN+rVV10": -1.41, "r²SCAN": -1.29, "PBEsol": -1.33, "LDA": -1.48, "HSE06": -1.31}, {"member": "n = 2 (Hf26Ta4Sr2O64)", "r²SCAN+rVV10": -1.18, "r²SCAN": -1.2, "PBEsol": -1.09, "LDA": -1.15, "HSE06": -1.29}], "agreement": {"margin": 0.015, "all methods": {"on_each_member's_sign": {"agree": 3, "disagree": 0}, "on_each_pair's_order": {"agree": 1, "disagree": 0, "too_close_to_tell": 2}}, "r²SCAN against r²SCAN+rVV10": {"on_each_member's_sign": {"agree": 3, "disagree": 0}, "on_each_pair's_order": {"agree": 2, "disagree": 0, "too_close_to_tell": 1}, "mean_difference": 0.0767, "mean_absolute_difference_as_percent_of_the_mean_size": 6.8, "mean_absolute_difference_in_changes_between_members_as_percent_of_their_mean_size": 65.2}, "PBEsol against r²SCAN+rVV10": {"on_each_member's_sign": {"agree": 3, "disagree": 0}, "on_each_pair's_order": {"agree": 2, "disagree": 0, "too_close_to_tell": 1}, "mean_difference": 0.0767, "mean_absolute_difference_as_percent_of_the_mean_size": 5.8, "mean_absolute_difference_in_changes_between_members_as_percent_of_their_mean_size": 13.0}, "LDA against r²SCAN+rVV10": {"on_each_member's_sign": {"agree": 3, "disagree": 0}, "on_each_pair's_order": {"agree": 2, "disagree": 0, "too_close_to_tell": 1}, "mean_difference": -0.0367, "mean_absolute_difference_as_percent_of_the_mean_size": 4.3, "mean_absolute_difference_in_changes_between_members_as_percent_of_their_mean_size": 43.5}, "HSE06 against r²SCAN+rVV10": {"on_each_member's_sign": {"agree": 3, "disagree": 0}, "on_each_pair's_order": {"agree": 1, "disagree": 0, "too_close_to_tell": 2}, "mean_difference": 0.03, "mean_absolute_difference_as_percent_of_the_mean_size": 7.8, "mean_absolute_difference_in_changes_between_members_as_percent_of_their_mean_size": 91.3}}}, {"quantity": "the polar phase's d33 with its plane clamped, in pm/V", "methods_and_checks": ["DFT, for one domain at 0 K, from structures that the learned potential PET-MAD proposed. Each functional has its own relaxations. Signs are for an axis along the polarisation, as counted from the fluorite structure. This quantity wasn't checked against measurements in HfO2 or ZrO2."], "members": [{"member": "n = 0 (Hf32O64)", "r²SCAN+rVV10": -3.42, "r²SCAN": -3.1, "PBEsol": -3.42, "LDA": -3.64, "HSE06": -3.11}, {"member": "n = 1 (Hf29Ta2SrO64)", "r²SCAN+rVV10": -3.64, "r²SCAN": -3.3, "PBEsol": -3.59, "LDA": -3.86, "HSE06": -3.3}, {"member": "n = 2 (Hf26Ta4Sr2O64)", "r²SCAN+rVV10": -2.97, "r²SCAN": -3.08, "PBEsol": -2.88, "LDA": -2.89, "HSE06": -3.29}], "agreement": {"margin": 0.05, "all methods": {"on_each_member's_sign": {"agree": 3, "disagree": 0}, "on_each_pair's_order": {"agree": 1, "disagree": 1, "too_close_to_tell": 1}}, "r²SCAN against r²SCAN+rVV10": {"on_each_member's_sign": {"agree": 3, "disagree": 0}, "on_each_pair's_order": {"agree": 2, "disagree": 0, "too_close_to_tell": 1}, "mean_difference": 0.183, "mean_absolute_difference_as_percent_of_the_mean_size": 7.7, "mean_absolute_difference_in_changes_between_members_as_percent_of_their_mean_size": 67.2}, "PBEsol against r²SCAN+rVV10": {"on_each_member's_sign": {"agree": 3, "disagree": 0}, "on_each_pair's_order": {"agree": 3, "disagree": 0}, "mean_difference": 0.0467, "mean_absolute_difference_as_percent_of_the_mean_size": 1.4, "mean_absolute_difference_in_changes_between_members_as_percent_of_their_mean_size": 13.4}, "LDA against r²SCAN+rVV10": {"on_each_member's_sign": {"agree": 3, "disagree": 0}, "on_each_pair's_order": {"agree": 3, "disagree": 0}, "mean_difference": -0.12, "mean_absolute_difference_as_percent_of_the_mean_size": 5.2, "mean_absolute_difference_in_changes_between_members_as_percent_of_their_mean_size": 44.8}, "HSE06 against r²SCAN+rVV10": {"on_each_member's_sign": {"agree": 3, "disagree": 0}, "on_each_pair's_order": {"agree": 1, "disagree": 1, "too_close_to_tell": 1}, "mean_difference": 0.11, "mean_absolute_difference_as_percent_of_the_mean_size": 9.7, "mean_absolute_difference_in_changes_between_members_as_percent_of_their_mean_size": 98.5}}}, {"quantity": "the tetragonal phase's mean static permittivity", "methods_and_checks": ["DFT, for one domain at 0 K, from structures that the learned potential PET-MAD proposed. Each functional has its own relaxations. Against measurements, the static permittivity of stress-free cells in r²SCAN+rVV10 had errors of −31 to +145% (8 values) in HfO2 and its alloys and −11 to +27% (6 values) in ZrO2 and its alloys."], "members": [{"member": "n = 0 (Hf32O64)", "r²SCAN+rVV10": 79.6, "r²SCAN": 122.1, "PBEsol": 85.4, "LDA": 56.2, "HSE06": 81.3}, {"member": "n = 1 (Hf29Ta2SrO64)", "note": "In every method the tetragonal cell has distorted with the cell's own period, and only 34 to 38% of the Hf and Zr that could have eight bonds keep them. That can halve its permittivity.", "r²SCAN+rVV10": 28.5, "r²SCAN": 29.3, "PBEsol": 30.7, "LDA": 29.1, "HSE06": 28.4}, {"member": "n = 2 (Hf26Ta4Sr2O64)", "note": "In every method the tetragonal cell has distorted with the cell's own period, and only 35 to 38% of the Hf and Zr that could have eight bonds keep them. That can halve its permittivity.", "r²SCAN+rVV10": 27.3, "r²SCAN": 29.0, "PBEsol": 29.3, "HSE06": 28.4}], "agreement": {"margin": 0.6, "all methods": {"on_each_member's_sign": {"agree": 3, "disagree": 0}, "on_each_pair's_order": {"agree": 2, "disagree": 0, "too_close_to_tell": 1}}, "r²SCAN against r²SCAN+rVV10": {"on_each_member's_sign": {"agree": 3, "disagree": 0}, "on_each_pair's_order": {"agree": 2, "disagree": 0, "too_close_to_tell": 1}, "mean_difference": 15.0, "mean_absolute_difference_as_percent_of_the_mean_size": 33.2, "mean_absolute_difference_in_changes_between_members_as_percent_of_their_mean_size": 79.7}, "PBEsol against r²SCAN+rVV10": {"on_each_member's_sign": {"agree": 3, "disagree": 0}, "on_each_pair's_order": {"agree": 3, "disagree": 0}, "mean_difference": 3.33, "mean_absolute_difference_as_percent_of_the_mean_size": 7.4, "mean_absolute_difference_in_changes_between_members_as_percent_of_their_mean_size": 7.3}, "HSE06 against r²SCAN+rVV10": {"on_each_member's_sign": {"agree": 3, "disagree": 0}, "on_each_pair's_order": {"agree": 2, "disagree": 0, "too_close_to_tell": 1}, "mean_difference": 0.9, "mean_absolute_difference_as_percent_of_the_mean_size": 2.1, "mean_absolute_difference_in_changes_between_members_as_percent_of_their_mean_size": 3.4}, "LDA against r²SCAN+rVV10": {"on_each_member's_sign": {"agree": 2, "disagree": 0}, "on_each_pair's_order": {"agree": 1, "disagree": 0}, "mean_difference": -11.4, "mean_absolute_difference_as_percent_of_the_mean_size": 22.2, "mean_absolute_difference_in_changes_between_members_as_percent_of_their_mean_size": 47.0}}}, {"quantity": "the monoclinic phase's mean static permittivity", "methods_and_checks": ["DFT, for one domain at 0 K, from structures that the learned potential PET-MAD proposed. Each functional has its own relaxations. Against measurements, the static permittivity of stress-free cells in r²SCAN+rVV10 had errors of −31 to +145% (8 values) in HfO2 and its alloys and −11 to +27% (6 values) in ZrO2 and its alloys."], "members": [{"member": "n = 0 (Hf32O64)", "r²SCAN+rVV10": 17.3, "r²SCAN": 17.6, "PBEsol": 18.2, "LDA": 17.5, "HSE06": 17.0}, {"member": "n = 1 (Hf29Ta2SrO64)", "r²SCAN+rVV10": 18.1, "r²SCAN": 18.5, "PBEsol": 19.0, "LDA": 18.1, "HSE06": 17.8}, {"member": "n = 2 (Hf26Ta4Sr2O64)", "r²SCAN+rVV10": 18.7, "r²SCAN": 19.3, "PBEsol": 19.6, "LDA": 18.6, "HSE06": 18.8}], "agreement": {"margin": 0.2, "all methods": {"on_each_member's_sign": {"agree": 3, "disagree": 0}, "on_each_pair's_order": {"agree": 3, "disagree": 0}}, "r²SCAN against r²SCAN+rVV10": {"on_each_member's_sign": {"agree": 3, "disagree": 0}, "on_each_pair's_order": {"agree": 3, "disagree": 0}, "mean_difference": 0.433, "mean_absolute_difference_as_percent_of_the_mean_size": 2.4, "mean_absolute_difference_in_changes_between_members_as_percent_of_their_mean_size": 21.4}, "PBEsol against r²SCAN+rVV10": {"on_each_member's_sign": {"agree": 3, "disagree": 0}, "on_each_pair's_order": {"agree": 3, "disagree": 0}, "mean_difference": 0.9, "mean_absolute_difference_as_percent_of_the_mean_size": 5.0, "mean_absolute_difference_in_changes_between_members_as_percent_of_their_mean_size": 0.0}, "LDA against r²SCAN+rVV10": {"on_each_member's_sign": {"agree": 3, "disagree": 0}, "on_each_pair's_order": {"agree": 3, "disagree": 0}, "mean_difference": 0.0333, "mean_absolute_difference_as_percent_of_the_mean_size": 0.6, "mean_absolute_difference_in_changes_between_members_as_percent_of_their_mean_size": 21.4}, "HSE06 against r²SCAN+rVV10": {"on_each_member's_sign": {"agree": 3, "disagree": 0}, "on_each_pair's_order": {"agree": 3, "disagree": 0}, "mean_difference": -0.167, "mean_absolute_difference_as_percent_of_the_mean_size": 1.3, "mean_absolute_difference_in_changes_between_members_as_percent_of_their_mean_size": 28.6}}}]}